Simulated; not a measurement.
{"formula": "Rb2NaMnF6", "space_group": "I4/mmm", "property": "electronic permittivity and Born charges", "method": {"name": "HSE06 perturbation theory, with the ions held, on the structure from r²SCAN+U (U = 1.7 eV on Mn), in its magnetic order", "program": "dft", "known_error": "In our tests of HSE06 on 15 magnetic insulators, beside four in which it gave no value or didn't finish, the electronic permittivity was typically 6% from the measured one, and no crystal's mean error was much over 10%, except in two compounds of Eu, whose values were 20 and 51% too high."}, "notes": ["The indices and the reflectance, at normal incidence, hold well below the gap and above the vibrations, and the polarisability is by Clausius and Mossotti's relation. A single permittivity is a mean over directions, and the single index and the reflectance follow from the mean electronic permittivity. The principal indices are listed lowest first, and the birefringence is their spread.", "Tensors have x along a and y in the plane of a and b, and a Born tensor is that of the atom at its site's listed position, with a row for each direction of the field. An element's sites are numbered in the structure's order.", "The structure's stability wasn't tested in HSE06.", "The remaining notes are on the crystal's structure and ground state.", "In our tests on five chlorides and bromides, the gap in r²SCAN with a U was up to 1.5 eV too narrow. We have tested no fluoride, whose gap may be several eV too narrow.", "r²SCAN+U can choose the wrong magnetic order, or give one to a crystal that really has none."], "caution": "The crystal's structure or ground state is in some doubt; see the notes after the results.", "structure": {"cell": {"a": 5.879, "c": 8.704}, "sites": [["Rb", "4d", 0, 0.5, 0.25], ["Na", "2a", 0, 0, 0], ["Mn", "2b", 0, 0, 0.5], ["F", "4e", 0, 0, 0.2587], ["F", "8h", 0.2747, 0.2747, 0]], "relaxed_in": "r²SCAN+U (U = 1.7 eV on Mn)", "starting_structure": "a measured one from the Crystallography Open Database"}, "values": {"electronic_permittivity": 2.15, "refractive_index": 1.47, "principal_refractive_indices": [1.444, 1.477, 1.477], "birefringence": 0.033, "reflectance_below_the_gap": 0.036, "electronic_polarisability_Å3_per_formula_unit": 9.94, "electronic_permittivity_tensor": [[2.18, 0, 0], [0, 2.18, 0], [0, 0, 2.08]], "born_charges_e": [{"site": "Rb", "mean": 1.23, "tensor": [[1.25, 0, 0], [0, 1.25, 0], [0, 0, 1.19]]}, {"site": "Na", "mean": 1.21, "tensor": [[1.23, 0, 0], [0, 1.23, 0], [0, 0, 1.16]]}, {"site": "Mn", "mean": 2.9, "tensor": [[2.99, 0, 0], [0, 2.99, 0], [0, 0, 2.71]]}, {"site": "F1", "mean": -1.15, "tensor": [[-1.01, 0, 0], [0, -1.01, 0], [0, 0, -1.44]]}, {"site": "F2", "mean": -1.07, "tensor": [[-1.18, -0.42, 0], [-0.42, -1.18, 0], [0, 0, -0.84]]}]}, "ground_state": {"method": "r²SCAN+U", "program": "dft", "energy_above_hull_meV_per_atom": 0, "magnetic_order": "ferromagnetic", "kind_of_order_is_decided_in_this_method": false}, "notes_on_the_results": {"notes": ["The remaining notes are on the crystal's structure and ground state.", "The magnetic order is undecided, since the lowest states are too close to rank with confidence.", "The gap depends on the order: in r²SCAN+U and on the same k-points, another state, with opposed spins and no net moment, has a gap that is 0.16 eV wider."]}, "run_times": {"this_property": ["HSE06 single point (10 atoms, 3×3×3 k-mesh, spin-polarised): 23 s on 16 vCPUs (Intel Xeon).", "HSE06 DFPT permittivity and Born charges with their ground state (10 atoms, 3×3×3 k-mesh, spin-polarised): 99 s on 16 vCPUs (AMD EPYC).", "Together these used 33 vCPU-minutes."]}}